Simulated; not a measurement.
{"formula": "Mg2O(SO4)", "space_group": "C2/m", "property": "refractive index and optical absorption", "method": {"name": "r²SCAN by independent particles, moved to HSE06's gap, without excitons, local fields, phonons or spin–orbit coupling", "program": "dft", "known_error": "In our tests on 54 crystals with direct gaps over 1.2 eV, it missed the refractive index measured below the gap by 3% on average, while Abbe numbers were about a quarter too high, and absorption near the edge was often only half the measured."}, "notes": ["The onsets share the error of HSE06's gap. In our tests on 19 crystals other than halides to which it gave over 6 eV, HSE06 missed the measured gap, mostly an edge of absorption, by 0.65 eV on average, and was usually too narrow.", "The remaining notes are on the crystal's structure and ground state.", "The gap in r²SCAN is typically 20 to 30% too narrow, by our tests."], "structure": {"cell": {"a": 9.616, "b": 6.316, "c": 7.85, "beta": 122.18}, "sites": [["Mg", "4e", 0.25, 0.25, 0], ["Mg", "4i", 0.0714, 0, 0.2095], ["S", "4i", 0.3839, 0, 0.7054], ["O", "4i", 0.1578, 0, 0.0384], ["O", "4i", 0.2666, 0, 0.4891], ["O", "4i", 0.2977, 0, 0.8158], ["O", "8j", -0.0089, 0.3095, 0.7639]], "relaxed_in": "r²SCAN", "starting_structure": "a calculated one from the Open Quantum Materials Database"}, "values": {"refractive_index_at_long_wavelengths": 1.55, "electronic_permittivity": 2.4, "refractive_index_at_589_nm": 1.56, "birefringence_at_long_wavelengths": 0.008, "birefringence_at_589_nm": 0.009, "abbe_number": 77, "onset_of_direct_absorption_at_1_per_μm_eV": 6.87, "onset_above_band_gap_eV": 0.36, "onset_of_direct_absorption_at_10_per_μm_eV": 8.81, "direct_absorption_at_589_nm_per_μm": 0, "efficiency_of_an_ideal_solar_cell_0.5_μm_thick_by_direct_absorption_percent": 0.0}, "ground_state": {"method": "r²SCAN", "program": "dft", "energy_above_hull_meV_per_atom": 50, "magnetic_order": "none"}, "notes_on_the_results": {"notes": ["Every transition is moved up by 1.15 eV, which makes the least direct gap 6.52 eV, as in HSE06. That is also its band gap, to within 0.02 eV.", "The transition across r²SCAN's least direct gap, at Γ, is weak: its Kane energy 2|p|²/m is 0.70 eV, as a mean over polarisations. The first transition at that point whose mean Kane energy is 1 eV or more lies 0.90 eV higher.", "Direct absorption that is under 1 per μm, but can still matter in a thick piece, begins at the least direct gap of 6.52 eV.", "Some polarisation reaches 1 per μm at 6.55 eV, and at 7.41 eV all of them do, a spread of 0.86 eV. The first polarisation lies at 20° from a and the last along c, 77° apart.", "Up to 14 eV, the mean ε₂, smoothed, has a peak of 3.2 at 11.7 eV."]}, "run_times": {"this_property": ["HSE06 single point with band energies (16 atoms, 36 k-points, bands at 3 k-points): 20 s on 16 vCPUs (AMD EPYC).", "r²SCAN single point with independent-particle optics, 2 runs (16 atoms, 100 k-points): 18 s (1 k-point for the optics, 30 empty bands) and 3.9 min (46 empty bands) on 4 vCPUs (AMD EPYC).", "Together these used 22 vCPU-minutes."]}}